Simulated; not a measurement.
{"formula": "Nb3Ru5B2", "space_group": "P4/mbm", "property": "surface energy and work function", "of": {"face": "(1 0 0)", "terminations": ["Nb, with Ru at 0.40 Å beneath it as cut", "B, with Ru at 0.47 Å beneath it as cut"]}, "method": {"name": "r²SCAN on a slab", "program": "dft", "known_error": "In our r²SCAN tests, work functions were 0.2 eV too low on average and up to 0.7 (37 faces of 16 crystals), and five elements' mean surface energies within 21% of measurement; compounds' are untested."}, "notes": ["The surface stress is rough: in our test on one face of a metal, it went from 0.8 to 1.9 N/m with the mesh and the thickness.", "The cut breaks 28.4 Nb–Ru (2.63 to 2.94 Å), 14.2 Ru–Ru (2.73 to 3.06 Å), 10.6 Nb–B (2.69 to 2.85 Å), 7.1 Nb–Nb (3.47 Å) and 7.1 Ru–B (2.18 Å) bonds per nm², for the two new faces together.", "The slab's two sides differ, so its energy and stress are their means, and any pair of numbers is in the order of the terminations.", "The slab is bare and stoichiometric. A learned potential (PET-OMat) chose its cut and starting positions, from which r²SCAN relaxed it, with its middle held. A reconstruction may have been missed, and no other thickness was tried."], "structure": {"cell": {"a": 9.407, "c": 2.999}, "sites": [["Nb", "2a", 0, 0, 0], ["Nb", "4g", 0.1762, 0.6762, 0], ["Ru", "2c", 0, 0.5, 0.5], ["Ru", "8j", 0.0713, 0.2184, 0.5], ["B", "4g", 0.3786, 0.8786, 0]], "relaxed_in": "r²SCAN", "starting_structure": "a calculated one from the Materials Project", "slab": {"atoms": 40, "thickness_A": 18.8, "surface_cell": {"a": 3.0, "b": 9.41, "gamma": 90.0}}}, "values": {"mean_surface_energy_J_per_m2": 2.99, "work_function_eV": [4.52, 4.56], "mean_tensile_surface_stress_averaged_over_directions_N_per_m": 2.5, "outer_atoms_move_out_from_slab_middle_A": [{"Nb": -0.24}, {"B": -0.43}]}, "ground_state": {"method": "r²SCAN", "program": "dft", "energy_above_hull_meV_per_atom": 0, "magnetic_order": "none"}, "run_times": {"this_property": ["The learned potential PET-OMat, first guess at the structure, which DFT may not use (20 atoms): 9 s on 4 vCPUs (AMD EPYC).", "The learned potential PET-OMat, screening and relaxations of candidate slabs, 3 runs (at most 112 atoms): from 53 s (1 face) to 2.5 min (9 faces) on 16 vCPUs (AMD EPYC), summing to 5.3 min.", "r²SCAN relaxation in a fixed cell, 2 runs (cell with vacuum): 1.9 min (40 atoms, 52 k-points, 7 steps) and 3.0 min (60 atoms, 26 k-points, 6 steps) on 16 vCPUs (AMD EPYC).", "r²SCAN relaxation in a fixed cell (40 atoms, 39 k-points, cell with vacuum, 7 steps): 2.5 min on 4 vCPUs (Intel Xeon 6975P-C).", "r²SCAN single point (40 atoms, 114 k-points, cell with vacuum): 6 s on one H100 GPU.", "r²SCAN single point, 3 runs (20 atoms): from 99 s (912 k-points) to 4.4 min (950 k-points) on 4 vCPUs, summing to 8.6 min.", "r²SCAN single point, 2 runs (cell with vacuum): 37 s (40 atoms, 95 k-points) and 98 s (60 atoms, 57 k-points) on 16 vCPUs (AMD EPYC).", "r²SCAN relaxation in a fixed cell, 2 runs (cell with vacuum, 6 steps): 1.9 min (80 atoms, 21 k-points) and 2.8 min (60 atoms, 26 k-points) on 16 vCPUs (AMD EPYC).", "r²SCAN single point, 3 runs: from 42 s (40 atoms, 500 k-points) to 2.9 min (80 atoms, 50 k-points, cell with vacuum) on 16 vCPUs (AMD EPYC), summing to 5.7 min.", "Together these used 6.8 vCPU-hours and 6 s of an H100.", "These runs were for 5 cuts of its faces together."]}}